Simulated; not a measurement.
{"formula": "CaLaPd4Sn2", "space_group": "P-6m2", "property": "Mössbauer parameters", "of": {"nucleus": "119Sn"}, "method": {"name": "r²SCAN", "program": "dft", "known_error": "In our tests its isomer shifts missed 27 measured ones by 0.12 mm/s on average, and its splittings were typically a quarter off, and too large for tin(II)."}, "notes": ["The parameters are for atoms at rest. Velocities are for the γ ray of 23.87 keV. The splitting has the sign of eQVzz, for the excited level's tabulated quadrupole moment Q of −132 mb (Stone, IAEA, INDC(NDS)-0833, 2021).", "The isomer shift is against CaSnO₃ or SnO₂, from the density at the nucleus by a straight line that is fitted to the measured shifts of 27 sites. How well it ranks similar crystals hasn't been tested.", "Spin–orbit coupling is left out, which can move the gradients at and beside Sn. In our tests it moved some heavy elements' by next to nothing, and Bi's in Bi₂Se₃ by over half."], "structure": {"cell": {"a": 4.614, "c": 9.302}, "sites": [["Ca", "1a", 0, 0, 0], ["La", "1d", "1/3", "2/3", 0.5], ["Pd", "2g", 0, 0, 0.3194], ["Pd", "2h", "1/3", "2/3", 0.1742], ["Sn", "2i", "2/3", "1/3", 0.2373]], "relaxed_in": "r²SCAN", "starting_structure": "a calculated one from the Open Quantum Materials Database"}, "values": {"sites": {"Sn": {"isomer_shift_mm_per_s": 1.7, "quadrupole_splitting_mm_per_s": -1.35, "Vzz_1e21_V_per_m2": 16.3, "asymmetry": 0, "Vzz_axis": "along c"}}}, "ground_state": {"method": "r²SCAN", "program": "dft", "energy_above_hull_meV_per_atom": 25, "magnetic_order": "none"}, "notes_on_the_results": {"notes": ["By Löwdin's projections, Sn's valence shell holds 1.39 s and 2.94 p electrons, of which the p orbital along the axis of Vzz holds 0.90 electrons, and the two across it 1.02 each on average. These counts move charge from anions to cations, so they compare only between sites with like neighbours, and to about 0.03 electron. In our tests an imbalance of under 0.2 electron followed the gradient poorly. In a few test crystals an s electron was worth about +3.6 mm/s of shift, and a p electron −0.4."]}, "run_times": {"this_property": ["r²SCAN single point with electric field gradients (8 atoms, 2,916 k-points): 21 s on 16 vCPUs (AMD EPYC).", "r²SCAN single point with electric field gradients (8 atoms, 1,372 k-points): 44 s on 4 vCPUs (AMD EPYC).", "r²SCAN single point (8 atoms, 726 k-points): 36 s on 4 vCPUs (AMD EPYC).", "Together these used 11 vCPU-minutes."]}}